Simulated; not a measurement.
{"formula": "RbKAuI", "space_group": "R3m", "property": "relaxed structure and formation energy", "method": {"name": "r²SCAN+rVV10", "program": "our DFT code"}, "notes": ["A learned potential took the relaxation's first steps, and DFT finished it. No distortion of lower symmetry was looked for, except any that an order of spins or orbitals brings, so the crystal may be unstable against one.", "The values with spin–orbit coupling rest on a further run, with no atom moved. All the others leave it out. In our tests on six compounds, our DFT code and VASP differed by 0.01 eV per atom on average in the coupling's effect on the formation energy.", "The hull is built from a list of measured and predicted phases of these elements, in the same method. Most of those were relaxed by a learned potential and then loosely by DFT, which in a few left the potential's cell as it was.", "In our tests the cohesive energies of 22 transition metals missed by 0.4 eV per atom on average, and a compound carries its elements' errors in proportion.", "The formation energy is relative to bcc Rb, bcc K, fcc Au and solid I₂.", "Our list of phases has no other structure of this formula, so none was compared.", "In our tests on compounds of Rh, Ir, Pd, Pt or Au with oxygen or a halogen, the gap in r²SCAN+rVV10 was typically 30 to 50% narrower than HSE06's, which may itself be too wide."], "values": {"formation_energy_eV_per_atom": -0.892, "energy_above_hull_meV_per_atom": 98, "cohesive_energy_eV_per_atom": 2.65, "band_gap_eV": 3.09, "gap_is_direct": false, "least_direct_gap_eV": 3.19, "density_g_per_cm3": 4.46, "volume_Å3_per_atom": 41.78, "magnetic_order": "none", "formation_energy_with_spin_orbit_eV_per_atom": -0.851, "band_gap_with_spin_orbit_eV": 3.03, "least_direct_gap_with_spin_orbit_eV": 3.09, "dimensions_of_bonding": 3, "is_polar": true, "nearest_neighbours_Å": {"K–Au": 3.37, "K–I": 3.46, "Rb–Au": 3.48}, "neighbours": {"Rb": "3 Au at 3.48 Å and 3 I at 3.60 Å", "K": "3 Au at 3.37 Å and 3 I at 3.46 Å", "Au": "3 K at 3.37 Å and 3 Rb at 3.48 Å", "I": "3 K at 3.46 Å and 3 Rb at 3.60 Å [IK₃Rb₃ octahedron, angles 83 to 95°]"}, "lowest_mixture_of_other_formulas": [{"formula": "RbI", "space_group": "Fm-3m", "share_of_atoms": 0.5, "formation_energy_eV_per_atom": -1.71, "structure_is_from": "the Materials Project"}, {"formula": "K3Au2", "space_group": "C2/c", "share_of_atoms": 0.25, "formation_energy_eV_per_atom": -0.233, "structure_is_from": "our own calculations"}, {"formula": "K2Au3", "space_group": "Immm", "share_of_atoms": 0.25, "formation_energy_eV_per_atom": -0.31, "structure_is_from": "the Materials Project"}], "energy_above_that_mixture_meV_per_atom": 98}, "structure": {"cell": {"a": 4.764, "c": 25.508}, "sites": [["Rb", "3a", 0, 0, 0], ["K", "3a", 0, 0, 0.1599], ["Au", "3a", 0, 0, 0.7502], ["I", "3a", 0, 0, 0.5755]], "relaxed_in": "r²SCAN+rVV10", "before_relaxation": {"source": "a calculated one from the Alexandria database", "space_group": "R3m", "cell": {"a": 4.926, "c": 26.018}, "sites": [["Rb", "3a", 0, 0, 0], ["K", "3a", 0, 0, 0.1627], ["Au", "3a", 0, 0, 0.7513], ["I", "3a", 0, 0, 0.5771]]}}, "notes_on_the_results": {"notes": ["No moments survive from a start with parallel spins.", "The band gap is indirect, from a point near k = (0.33, 0.33, 0.5) to the zone-boundary point k = (0, 0.5, 1). The least direct gap lies at the zone-boundary point k = (0, 0.5, 1). Here k is in the reciprocal axes of the conventional cell."], "on_the_method": {"known_error": "On compounds with a large volume per atom in our tests, it missed measured formation enthalpies by 0.06 eV per atom and volumes by 1.7% on average. Its competing phases and elements may have used any of our builds. Put on one zero, their energies agreed within 0.13 meV per atom in nine of ten, but about one magnetic run in fifty ended in another state."}}, "run_times": {"relaxation_and_ground_state": ["The learned potential PET-MAD, first guess at the structure, which DFT may not use (4 atoms): 11 s on 4 vCPUs (AMD EPYC).", "Our DFT code, r²SCAN+rVV10 single point, 2 runs (4 atoms): 6 s (32 k-points) and 9 s (50 k-points, spin-polarised) on 4 vCPUs (Intel Xeon).", "Our DFT code, r²SCAN+rVV10 relaxation, 2 runs (4 atoms): 12 s (256 k-points, 2 steps) and 16 s (50 k-points, 6 steps) on 4 vCPUs (Intel Xeon).", "Our DFT code, r²SCAN+rVV10 single point with band energies, 3 runs (4 atoms, 64 k-points): from 7 s (bands at 19 k-points) to 12 s (bands at 28 k-points) on 4 vCPUs (Intel Xeon), summing to 31 s.", "Our DFT code, r²SCAN+rVV10+SOC single point with band energies (4 atoms, 32 k-points, bands at 10 k-points): 12 s on 4 vCPUs (Intel Xeon).", "Together these used 6.5 vCPU-minutes."]}}